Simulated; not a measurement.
{"formula": "AlSb", "space_group": "F-43m", "property": "point defect", "of": {"defect": "O on Sb's site"}, "method": {"name": "r²SCAN+rVV10 supercell at one k-point, searched from several starting structures in PBEsol, corrected for its size, and set against HSE06's band edges, with the energies of the states that are stable or nearly so from a larger supercell of 128 atoms", "program": "VASP 6.6.1, with our DFT code for the band edges and the permittivity, and pydefect 0.10.1 for the correction", "known_error": "Twenty donors' levels were 0.15 eV from measured ones on average, but the seven deeper than 0.1 eV were 0.4 off and the worst 1.4; formation energies were 0.5 eV off for Schottky and Frenkel pairs, nearly all in halides, and a like calculation of neutral oxygen vacancies was 0.8 eV off; those tests had no larger supercell."}, "notes": ["Charges from +1 to −3 were calculated, in a supercell of 54 atoms whose images lie 13.1 Å apart. There, at one mean-value k-point, away from Γ, VASP relaxed 16 defect structures with PBEsol, and then, with r²SCAN+rVV10, the best at each charge that the defect held. A relaxation stops, often at its first step in the second functional, once it is predicted to gain under 4 meV more in the first or 8 meV in the second, and that gain is counted. One that runs out of steps may have up to 50 meV left. The size correction (after Kumagai and Oba) uses a static permittivity of 11.4.", "O₂ is taken as no richer than at 1000 K and 1 bar, and all else is at 0 K.", "Only the nearest neighbours are listed, so longer bonds may be left out.", "The remaining notes are on the crystal's structure and ground state.", "The gap in r²SCAN+rVV10 is typically 20 to 30% too narrow, by our tests.", "With spin–orbit coupling a gap in r²SCAN+rVV10 is usually too narrow, so it needn't be nearer the real one than the gap without."], "caution": "Some of these results are doubtful; see the notes after them.", "values": {"host_band_gap_eV": 1.76, "stable_charges": [1, -1], "further_charges_may_be_stable": true, "transition_levels": [{"charges": "+1/-1", "above_valence_band_eV": 0.63, "below_conduction_band_eV": 1.13}], "formation_energy_with_fermi_level_at_valence_band_top_eV": {"+1": 2.96, "0": 3.59, "-1": 4.22}, "formation_energy_with_fermi_level_in_mid_gap_eV": 3.34, "growth_for_these_energies": {"favours_the_defect": "most", "chemical_potentials_from_elements_at_0_K_eV": {"O": -5.62, "Sb": -0.48}, "in_equilibrium_with": ["elemental Al", "solid Al₂O₃ from the Materials Project"]}, "capture_of_a_carrier": {"charge_before": 1, "captures": "electron", "zero_phonon_line_eV": 1.13, "relaxation_energy_eV": 0.25, "mean_phonon_energy_meV": 22, "huang_rhys_factor": 11.7, "classical_barrier_to_nonradiative_capture_eV": 0.75, "emission_peak_if_radiative_eV": 0.87, "emission_width_at_300_K_eV": 0.28}}, "structure": {"cell": {"a": 6.158}, "sites": [["Al", "4a", 0, 0, 0], ["Sb", "4c", 0.25, 0.25, 0.25]], "relaxed_in": "r²SCAN+rVV10", "starting_structure": "a measured one from the Crystallography Open Database"}, "ground_state": {"method": "r²SCAN+rVV10", "program": "our DFT code", "energy_above_hull_meV_per_atom": 0, "magnetic_order": "none"}, "notes_on_the_results": {"notes": ["Aligned by the mean electrostatic potential, HSE06's valence-band top lies 0.21 eV below r²SCAN+rVV10's, and its conduction-band bottom 0.13 eV above r²SCAN+rVV10's, whose gap is 1.42 eV with the supercell's settings. These values leave out spin–orbit coupling, which narrows the ground state's gap by 0.21 eV. Unless it is said below, a deep level stays put while those edges move, so its depth changes by that edge's shift.", "With r²SCAN+rVV10, VASP also relaxed the states that are stable or nearly so in a larger supercell, of 128 atoms whose images lie 17.4 Å apart, and corrected them likewise. That changed their energies by −0.19 eV at +1, −0.17 eV at 0, −0.25 eV at −1, −0.03 eV at −2 and +0.21 eV at −3. The results include those changes, while the structures, the relaxation that follows a capture and any other state's energy are the first cell's. Counting from the valence-band top, the first cell alone gave (+1/0) at 0.62 eV; (0/−1) at 0.71 eV; (−1/−2) at 1.49 eV. Not all of that is settled. A still larger cell might move (−1/−2) and the formation energy by up to as much again, either way.", "The level (+1/−1) takes more than one electron at once, but there the charge 0 lies 0.00 eV higher, so near that a negative U isn't shown.", "At a charge of +1, it has 3 Al at 1.94 Å, where Sb had 4 Al at 2.67 Å, and lies 0.7 Å off the site, and 4 Al atoms have moved 0.6 to 0.7 Å off their sites. At a charge of −1, it has 3 Al at 1.88 to 1.97 Å, where Sb had 4 Al at 2.67 Å, and lies 0.9 Å off the site, and one Al atom has moved 1.2 Å towards the defect's site. At a charge of −2, with one unpaired electron and 35% of the atoms' spin on two Al, it has 3 Al at 1.85 to 1.95 Å, where Sb had 4 Al at 2.67 Å, and lies 0.9 Å off the site, and one Al atom has moved 1.4 Å towards the defect's site.", "At a charge of +1 the defect can capture an electron from the conduction-band bottom, which frees 1.13 eV. The atoms then move, by 3.2 amu^½ Å in mass-weighted distance, and give 0.25 eV to phonons, so the emission peaks at 0.87 eV. By the forces that set off that motion, the phonons' mean energy is 22 meV, and so the Huang–Rhys factor is 12. That makes the band 0.18 eV wide at half its height in the cold, and 0.28 eV at 300 K. The two states' parabolas cross 0.75 eV up, which is the classical barrier to capture without light. Any error in HSE06's gap passes into these energies. This capture is at the level (+1/0), 0.64 eV above the valence-band top and 1.13 eV below the conduction-band bottom. That isn't among the levels above, since the state at a charge of 0 misses being stable by 0.00 eV where it comes nearest. In that state, with one unpaired electron and 35% of the atoms' spin on one Al, it has 3 Al at 1.93 Å, where Sb had 4 Al at 2.67 Å, and lies 0.7 Å off the site. Stiff modes rule the phonons' mean energy, so the Huang–Rhys factor is a lower bound. In our tests in GaN, this method's emission peaks were 0.15 to 0.9 eV too low.", "At a charge of −2 the last electron lies on the host, is repelled by the defect, and is bound by less than the conduction-band bottom moves from r²SCAN to HSE06, so that charge isn't counted. Whether a charge more negative than −1 is stable isn't known, since that turns on an energy that this method can't give.", "These numbers aren't settled, and are only for information. With the Fermi level at the valence-band top, the formation energy came out at 5.93 eV at a charge of −2 and 7.95 eV at −3. Counted from the valence-band top, the runs put the level (−1/−2) at 1.71 eV."]}, "run_times": {"this_property": ["Our DFT code, r²SCAN single point, 2 runs (2 atoms): 2 s (6×6×6 k-mesh) and 2 s (9×9×9 k-mesh) on 4 vCPUs (AMD EPYC).", "Our DFT code, r²SCAN single point with band energies, 3 runs (2 atoms): from 2 s (6×6×6 k-mesh, bands at 46 k-points) to 3 s (6×6×6 k-mesh, bands at 19 k-points) on 4 vCPUs (AMD EPYC), summing to 7 s.", "Our DFT code, HSE06 single point with band energies (2 atoms, 6×6×6 k-mesh, bands at 3 k-points): 6 s on 16 vCPUs (AMD EPYC).", "Our DFT code, r²SCAN DFPT Γ-point phonons, permittivity and Born charges with their ground state (2 atoms, 6×6×6 k-mesh, 11×11×11 k-mesh for the density and further k-points of its own for the field's response): 11 s on 4 vCPUs (AMD EPYC).", "pydefect, finite-size charge corrections, 22 runs: 1 to 3 s each on 4 vCPUs, summing to 49 s.", "Its runs, timed or not, include those on the perfect crystal, and any on an element, but not those behind its hull of competing phases."]}}